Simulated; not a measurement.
{"material": "amorphous Ge₃₁Sb₂₉S₄₀", "family": "selector and phase-change alloys", "design": {"base": "Ge", "second": "S", "second_percent": 40, "third": "Sb", "third_percent": 29, "fourth": null, "fourth_percent": 0}, "nominal_atomic_percent": {"Ge": 31.0, "S": 40.0, "Sb": 29.0}, "method": "A learned potential (a NEP) cooled 6 melts of about 100 atoms (starting temperature 1200 K) at 0.7 K/ps, under 0.3 GPa, and another, PET-MAD, annealed them. r²SCAN+rVV10 then relaxed each glass's atoms and volume at 0 K. The melts were cooled under a load, which was chosen to bring six trial glasses near their measured densities. So fast a quench leaves more disorder than a real glass has, and the composition may really crystallise or unmix. The cells were relaxed in r²SCAN+rVV10 at one k-point, without spin, first by VASP and then more tightly by our DFT code, which moved a cell's atoms by up to 0.98 Å. The density, the neighbours, the spectrum and HSE06's levels are our DFT code's, of the cells as it left them. The moduli, the formation energy and any dielectric constant are VASP's, of the cells as VASP had left them. A cell counts as relaxed if no force is over 0.15 eV/Å. A learned potential proposes how the ions follow a strain or a field, and directions in which it slides are pinned. That can leave one cell's modulus a fifth too high. The moduli are Voigt's averages, an upper bound. Neighbours are counted within 0.4 Å of the sum of their covalent radii but not across four-membered rings, and their means are over the atoms. The mean bond length averages each kind of bond's median. The formation energy is from the elements' crystals and molecules, whose runs had their own cutoff and k-meshes, with no correction. The electrons' responses are plain r²SCAN's. The spectrum is our DFT code's, of independent electrons on a 2×2×2 mesh, with the empty bands raised by HSE06's shift. Tauc's line is fitted where α is 100,000 to 400,000 per cm. The index is at 1550 nm, from that spectrum alone. The index leaves out the defects' absorption, below the Tauc gap or under 0.25 eV in r²SCAN. From that cut up to the foot of the range of Tauc's fit, or to 0.2 eV above the cut if that is higher, ε₂ is capped by a curve of Tauc's form, (1 − cut/E)², which is scaled to meet the spectrum there, so that ε₂ falls to zero with no step. That shape is a choice. The index's standard error holds the cut and the cap still. A nearly gapless cell's index can be a fifth from the others'. In plain r²SCAN the mean gap of the cells is 0.49 eV at Γ, but 0.34 eV on the spectrum's mesh, so a gap at Γ can overstate a cell's band gap.", "check_against_measurements": {"summary": "Against measurements on chalcogenide films and glasses, this method's mean error, and its root-mean-square error in a change, were: density 3% low and 4% (32 cases, and 1 with no value); Young's modulus 14% low and 20% (32 cases); index 7% high and 11% (18 cases); dielectric constant κ 4% high and 24% (8 cases, and 2 with no value); Tauc gap 22% low and 29% (27 cases). Over amorphous materials of all sorts, they were 1% high and 2% for 50 bond lengths, and 1% high and 13% for 53 coordination numbers. Between like materials the Tauc gap did no better than predicting no change. There were too few cases to judge dielectric constant κ. No formation energy or thermal conductivity was compared. The check didn't have the cap on the spectrum, or our DFT code's relaxation, spectra and levels, so the errors with those are untested.", "properties": {"density": {"bar": "met", "least_change_taken_as_resolved": "10%"}, "Young's modulus": {"bar": "missed, with an error in a change of 20%, against a bar of 13% and 44% for predicting no change", "least_change_taken_as_resolved": "22%"}, "refractive index": {"bar": "missed, with an error in a change of 11%, against a bar of 3.5% and 22% for predicting no change", "least_change_taken_as_resolved": "13%"}, "mean bond length": {"bar": "missed, with an error in a change of 2.7% among films, against a bar of 2% and 22% for predicting no change", "least_change_taken_as_resolved": "4%"}, "mean coordination number": {"bar": "missed, with an error in a change of 13% (15% among films), against a bar of 10% and 69% for predicting no change", "least_change_taken_as_resolved": "17%"}}, "failed": {"Tauc gap, between like materials": "an error in a change of 29%, against a bar of 9% and 24% for predicting no change"}}, "density_g_per_cm3": {"mean": 4.383, "standard_error": 0.03, "cells": 6}, "youngs_modulus_gpa": null, "refractive_index": {"mean": 3.694, "standard_error": 0.054, "cells": 6}, "static_dielectric_constant": {"mean": 20.151, "standard_error": 1.57, "cells": 2}, "tauc_gap_ev": {"mean": 0.743, "standard_error": 0.036, "cells": 6}, "mean_coordination": {"mean": 2.94, "standard_error": 0.016, "cells": 6}, "mean_bond_length_angstrom": {"mean": 2.497, "standard_error": 0.004, "cells": 6}, "formation_energy_ev_per_atom": {"mean": -0.099, "standard_error": 0.002, "cells": 6}, "reuss_lower_bound_on_youngs_modulus_gpa": null, "neighbours": {"Ge": {"Ge": {"number": 0.699, "median_distance_angstrom": 2.506}, "S": {"number": 2.22, "median_distance_angstrom": 2.277}, "Sb": {"number": 0.806, "median_distance_angstrom": 2.701}}, "S": {"Ge": {"number": 1.721, "median_distance_angstrom": 2.277}, "Sb": {"number": 0.442, "median_distance_angstrom": 2.496}}, "Sb": {"Ge": {"number": 0.862, "median_distance_angstrom": 2.701}, "S": {"number": 0.609, "median_distance_angstrom": 2.496}, "Sb": {"number": 1.701, "median_distance_angstrom": 2.9}}}, "spectrum": {"note": "Near and below the gap it includes the defect states that so fast a quench leaves. There one cell's transition can dominate, and so coarse a mesh can exaggerate it.", "photon_energy_ev": [0.2, 0.7, 1.2, 1.7, 2.2, 2.7, 3.2, 3.7], "epsilon_2": [0.0, 2.172, 4.926, 6.627, 9.093, 10.611, 11.727, 11.732]}, "each_cells_hse06_gap_between_levels_at_gamma_ev": [0.517, 0.669, 0.719, 0.718, 0.932, 0.735], "hse06_shift_of_the_spectrum_ev": 0.304, "each_cells_refractive_index": [3.851, 3.695, 3.577, 3.753, 3.778, 3.497], "notes_on_the_results": {"why_null": "Values of youngs_modulus_gpa and reuss_lower_bound_on_youngs_modulus_gpa that aren't known to be sound are left out.", "remarks": ["Cell 1 gave no response to a field. As VASP had left it, its gap in r²SCAN is under 0.25 eV, which is too narrow for a finite field.", "Cell 2 gave no response to a field. The electrons didn't reach self-consistency.", "HSE06's highest filled and lowest empty levels at Γ may be a defect's.", "HSE06's shift is how much further apart it puts the six levels on each side of the gap, on average, than r²SCAN does.", "Tauc's line is fitted to the cells' mean r²SCAN spectrum of independent electrons, raised by HSE06's shift, where α is 100,000 to 400,000 cm⁻¹.", "The cells that have a spectrum have a mean density of 4.383 g/cm³.", "These cells' mean spectrum absorbs at the index's wavelength (α is about 30,000 cm⁻¹, before any cap), so that figure is the real part.", "The index depends on the place and the shape of its cut. With a linear ramp from 0.2 eV below the cut to 0.2 eV above it, in place of the cap, it would be 3.812."]}, "run_times": ["melt and quench on a learned NEP in LAMMPS, and an anneal on PET-MAD-S 1.6, 6 runs (97 to 103 atoms): 1,158 to 1,276 s each on 4 vCPUs (AMD EPYC).", "r²SCAN+rVV10 relaxation in our DFT code, 6 runs (97 to 103 atoms): 43 to 155 s each on 8 vCPUs (AMD EPYC, Intel Xeon).", "r²SCAN optical spectrum and HSE06 levels in our DFT code, 6 runs (97 to 103 atoms): 79 to 123 s each on 16 vCPUs (AMD EPYC, Intel Xeon)."]}